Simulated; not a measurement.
{"film": "amorphous In–Ga–Zn oxide (In:Ga:Zn = 5:1:3)", "defect": "one added H", "method": "Plane-wave PAW DFT in VASP 6.6.1, with the potentials In_d, Ga_d_GW, Zn, O and H, at 450 eV, in a periodic amorphous cell of about 72 metal atoms, made self-consistent at the one k-point (¼, ¼, ¼). Each run begins with a rough one in PBEsol, which in a charged cell gives a BRMIX warning, as it starts from neutral atoms. Every run is a single point at a structure that r²SCAN relaxed in our DFT code, in a cell that a learned potential had quenched. A defect's structure is a minimum from a search about one site. It needn't be the lowest there, nor its charge the stable one. The cell has one defect for about 100 O, and a uniform background cancels any charge. Its O are matched to the perfect film's by the least movement, which also names any vacant site, and a distance from the defect is from the nearest of that site and its H. r²SCAN and LAK are meta-GGAs, and HSE06 is a screened hybrid. A shift is a core electron's binding energy, as XPS sees it, less its element's mean in the perfect cell. An initial-state shift has no hole, and is that of the depth of r²SCAN's 1s level, for the metals too. A shift with the hole comes from the cost in total energy of taking an electron from one atom's O 1s, In 3d, Ga 2p or Zn 2p shell and out of the cell, while the valence electrons relax, without spin, and the atoms and the other core electrons are held. That cost less the 1s level's depth is set against its mean over eight O, or two atoms of that metal, drawn at random from the perfect cell, and the difference is added to the initial-state shift. A defect's cell is aligned with the perfect one on the levels of the half of the atoms that lie furthest from the defect. The atoms described are any hydroxyl's O, the nearest metal to any H on metal and, where electrons are trapped, the nearby metal or pair of metals whose spheres gain most s electrons in r²SCAN. Beside an H, those must also match the metals that hold the electrons in our DFT code. If that leaves no O or no metal, the most changed one is added, which is that within 4 Å whose 1s level the defect moves most, up or down. In, Ga and Zn count as bonded to O within 2.65, 2.35 and 2.5 Å, and to H within 2.45, 2.2 and 2.25, and H to O within 1.3.", "film's_making": "The film is modelled by 6 cubic, periodic and stoichiometric cells of 168 atoms, with no surface and no hydrogen of their own. A learned potential cooled each from a melt, at 10 K/ps from 1,900 to 700 K, at no pressure. 2 more of this film's cells were dropped for beginning to crystallise. r²SCAN relaxed the cells to zero pressure, though a cube keeps a shear stress of about 1 GPa, and aged them: it put a vacancy (neutral, and +2) or a proton at each O, or a hydride beside each metal atom, relaxed, undid that and relaxed again, and kept any form that was over 0.04 eV lower with no O–O or metal–metal bond. A wider search can still find lower ones. A sputtered or ALD film isn't made so, and its structure may differ.", "known_errors": "An initial-state shift can have the wrong sign beside a defect: in our first 450 or so defects, r²SCAN's hole added 0.4 to 1.0 eV at a hydroxyl, and took 0.3 to 1.0 eV from a metal with trapped electrons, 0.2 ± 0.1 from a hydride's metal and 0.1 ± 0.2 from an O beside a vacancy. Beside a charged defect that was alone, with no free carriers, the shifts would be roughly 0.2 eV higher for each positive charge and lower for each negative one, which can be 100% of them, and that isn't added. The few drawn atoms leave the zero of the shifts with a hole unsure by about 0.04 eV, or 8% of a shift of 0.5 eV. In five defects' cells, a cutoff of 600 eV or four k-points moved r²SCAN's shifts by at most 0.01 eV, or 2% of their mean size. Between gases, such shifts were within about 5% of those of PySCF with all electrons, though each metal had only two or three gases. No larger cell was tried, and no second code has repeated a film.", "lab_check": "Against hydroxyls' measured O 1s shifts in eight crystalline hydroxides and oxyhydroxides, r²SCAN's were 14% (0.16 eV) off on average, mostly too small, which passes our bar of 25%. LAK's and HSE06's were 12% off. In amorphous InGaZnO₄, ZnGa₂O₄ and ZnAl₂O₄, seven separations of O 1s from a metal's line, less the same in that metal's own oxide, were 92% (0.23 eV) off in r²SCAN, which misses that bar, though the sources themselves scatter by 0.1 to 0.3 eV. The shifts of metal–metal bonds in GaSe and InSe had the right sign and were 33% too small, but are too few for a test. No shift at a vacancy or a hydride was checked.", "series": "XPS shifts: added H atoms in amorphous In–Ga–Zn oxide (In:Ga:Zn = 5:1:3)", "cell": {"name": "cell 5, site 83", "atoms_with_no_defect": "In40 Ga8 Zn24 O96", "side_Å": 12.97, "film's_density_g/cm³": 6.31}, "charge": "−1", "hydrogen_is": "H on metal", "atoms_within_4_Å_of_the_defect_or_described_below,_by_their_numbers_in_this_cell,_xyz_in_Å": "H 168: 0.00 0.00 0.00; In 30: 1.41 0.80 -0.79; In 17: -1.80 0.49 0.48; O 151: -0.61 1.54 1.94; O 122: 0.79 -0.38 -2.58; Zn 48: 0.80 0.31 2.65; O 83: 1.06 -1.49 2.12; O 161: -1.87 -1.36 1.61; O 74: -2.57 -0.39 -1.26; O 99: 2.79 -0.71 -0.51; Ga 47: -0.38 -2.43 1.61; O 139: -1.54 2.41 -0.77; O 137: -0.16 -3.13 -0.07; Zn 53: -1.18 -1.15 -2.72; O 158: 2.02 2.49 0.39; Zn 65: 0.32 3.09 1.27; Zn 69: 2.01 -1.76 -2.04; O 127: 2.70 0.57 2.16; O 113: 1.57 2.36 -2.18; In 10: 3.06 -1.52 1.43; In 2: -0.22 3.37 -2.00", "about_this_form": ["This form came from a search for H on metal, which usually isn't the lowest at this charge: in r²SCAN a hydroxyl beside a metal–metal bond is often lower."], "atoms": [{"line": "O 1s of atom 74", "is": "the most changed O within 4 Å", "neighbours_(and_how_many_O_each_metal_has)": "Zn at 2.01 Å (4 O), In at 2.09 Å (5 O), Zn at 2.15 Å (5 O), In at 2.15 Å (5 O)", "from_the_defect_Å": 2.88, "in_the_perfect_film": "Zn at 1.97 Å (4 O), Zn at 2.08 Å (5 O), In at 2.09 Å (5 O), In at 2.09 Å (6 O)", "moved_from_there_Å": 0.31, "initial-state_shift_in_r²SCAN_eV": -0.27, "of_which_the_change_from_the_perfect_film_eV": 0.27, "shift_with_the_hole_eV": {"r²SCAN": -0.37, "LAK": -0.41, "HSE06": -0.39}}, {"line": "In 3d of atom 30", "is": "the nearest metal to an H on metal", "neighbours": "O at 2.07, 2.09, 2.14 and 2.24 Å; H at 1.80 Å; nearest metal Zn at 2.92 Å", "from_the_defect_Å": 1.8, "in_the_perfect_film": "O at 2.05, 2.07, 2.09, 2.11 and 2.57 Å; nearest metal Zn at 2.93 Å", "moved_from_there_Å": 0.33, "initial-state_shift_in_r²SCAN_eV": 0.04, "of_which_the_change_from_the_perfect_film_eV": -0.01, "shift_with_the_hole_eV": {"r²SCAN": -0.1, "LAK": -0.15, "HSE06": -0.09}}], "other_atoms_within_4_Å": {"columns": "the atom (and its neighbours), its distance from the defect in Å, its initial-state shift in r²SCAN, and the change in that from the perfect film, in eV", "rows": ["In 17 (5 O and 1 H, was 6 O) 1.93 -0.20 0.27", "O 151 (In2Zn2) 2.55 0.21 -0.01", "O 122 (InZn3, was In2Zn2) 2.72 -0.14 0.17", "Zn 48 (4 O) 2.78 0.06 0.13", "O 83 (InGaZn) 2.80 -0.53 0.15", "O 161 (In2Ga) 2.82 0.15 0.13", "O 99 (In2Zn2) 2.92 0.07 0.20", "Ga 47 (4 O) 2.94 -0.20 0.22", "O 139 (In3) 2.96 -0.05 0.11", "O 137 (GaZn2, was GaZn3) 3.13 0.14 -0.20", "Zn 53 (5 O) 3.18 -0.04 0.17", "O 158 (In2GaZn) 3.23 -0.22 -0.24", "Zn 65 (4 O) 3.35 0.32 -0.02", "Zn 69 (3 O, was 5 O) 3.36 0.70 0.74", "O 127 (InGaZn2) 3.50 -0.20 -0.01", "O 113 (In3Zn) 3.57 -0.15 -0.06", "In 10 (6 O) 3.70 -0.37 0.08", "In 2 (5 O) 3.92 0.33 -0.01"]}, "initial-state_shifts_in_r²SCAN_of_the_cell's_96_O": {"mean_change_from_the_perfect_film_of_the_11_within_4_Å_eV": 0.05, "greatest_eV": {"here": 0.94, "at_the_same_sites_in_the_perfect_film": 0.98}, "number_over_+0.8_eV": {"here": 1, "at_the_same_sites_in_the_perfect_film": 2}}, "rough_addition_to_the_shifts_beside_the_defect_if_it_were_alone,_with_no_background_or_free_carriers,_as_a_point_charge_in_the_film's_calculated_static_permittivity_eV": -0.18, "mean_seconds_for_one_hole_on_16_vCPUs,_with_the_last_two_starting_from_r²SCAN's_orbitals": {"the start in PBEsol": 245, "r²SCAN": 406, "LAK": 480, "HSE06": 2445}, "run_times": ["r²SCAN ground state, with core levels and field gradients, in VASP, 2 runs (168 to 169 atoms): 686 to 848 s each on 16 vCPUs (Intel Xeon).", "single points with a core hole in r²SCAN, then LAK, then HSE06, in VASP, 2 runs (169 atoms): 3,366 to 3,788 s each on 16 vCPUs (AMD EPYC).", "LAK ground state, with core levels and field gradients, in VASP (169 atoms): 600 s on 16 vCPUs (AMD EPYC).", "HSE06 ground state, with core levels and field gradients, in VASP (169 atoms): 2,300 s on 16 vCPUs (Intel Xeon)."]}